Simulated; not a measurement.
{"formula": "Ba6P2I3Br", "space_group": "C2/m", "property": "electric field gradients and quadrupole couplings", "method": {"name": "r²SCAN+rVV10", "program": "dft", "known_error": "In our tests on 74 crystals, 83 quadrupole couplings of various elements lay typically 10% from the measured ones, and within 25% four times in five, though small ones can be far off."}, "notes": ["The gradients are for atoms at rest. Vzz is the tensor's principal value of largest size. A coupling is the size of eQVzz/h, for the isotope's tabulated quadrupole moment Q (Stone, IAEA, INDC(NDS)-0833, 2021). A site's number counts its element's sites in the structure's order.", "Spin–orbit coupling is left out, which can move the gradients at and beside I. In our tests it moved some heavy elements' by next to nothing, and Bi's in Bi₂Se₃ by over half.", "At Ba1, Ba2, P, I1 and I2, a coarser mesh of k-points may change the gradient by up to a quarter, or by 0.04 × 10²¹ V/m² where it is small."], "structure": {"cell": {"a": 8.183, "b": 14.131, "c": 8.515, "beta": 108.51}, "sites": [["Ba", "4i", 0.2187, 0, 0.2103], ["Ba", "8j", 0.2476, 0.3241, 0.2149], ["P", "4g", 0, 0.1676, 0], ["I", "2c", 0, 0, 0.5], ["I", "4h", 0, 0.3397, 0.5], ["Br", "2b", 0, 0.5, 0]], "relaxed_in": "r²SCAN+rVV10", "starting_structure": "a calculated one from the Alexandria database"}, "values": {"sites": {"Ba1": {"Vzz_1e21_V_per_m2": 7.92, "asymmetry": 0.52, "isotope": "137Ba", "quadrupole_coupling_size_MHz": 45.2, "highest_NQR_line_MHz": 23.6}, "Ba2": {"Vzz_1e21_V_per_m2": 8.18, "asymmetry": 0.51, "isotope": "137Ba", "quadrupole_coupling_size_MHz": 46.7, "highest_NQR_line_MHz": 24.3}, "P": {"Vzz_1e21_V_per_m2": 0.54, "asymmetry": 0.04}, "I1": {"Vzz_1e21_V_per_m2": 2.41, "asymmetry": 0.54, "isotope": "127I", "quadrupole_coupling_size_MHz": 40.0, "highest_NQR_line_MHz": 11.4}, "I2": {"Vzz_1e21_V_per_m2": 1.89, "asymmetry": 0.1, "isotope": "127I", "quadrupole_coupling_size_MHz": 31.4, "highest_NQR_line_MHz": 9.4}, "Br": {"Vzz_1e21_V_per_m2": 0.85, "asymmetry": 0.1, "Vzz_axis": "at 72° to its shortest bond (to Ba)", "isotope": "79Br", "quadrupole_coupling_size_MHz": 6.35, "highest_NQR_line_MHz": 3.18}}}, "ground_state": {"method": "r²SCAN+rVV10", "program": "dft", "energy_above_hull_meV_per_atom": 0, "magnetic_order": "none"}, "notes_on_the_results": {"notes": ["By Löwdin's projections, Br's p orbital along the axis of Vzz holds 1.79 electrons, and the two across it 1.78 each on average. These counts move charge from anions to cations, so they compare only between sites with like neighbours, and to about 0.03 electron. In our tests an imbalance of under 0.2 electron followed the gradient poorly."]}, "run_times": {"this_property": ["r²SCAN+rVV10 single point with electric field gradients, 2 runs (12 atoms): 15 s (448 k-points) and 30 s (192 k-points) on 16 vCPUs.", "r²SCAN+rVV10 single point (12 atoms, 192 k-points): 30 s on 16 vCPUs (Intel Xeon).", "Together these used 20 vCPU-minutes."]}}